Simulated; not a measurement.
{"reaction": "[Cu(C₂H₈N₂)(H₂O)₃]²⁺ + C₂H₈N₂ ⇌ [Cu(C₂H₈N₂)₂(H₂O)]²⁺ + 2 H₂O", "what": "Binding of C₂H₈N₂, to give Cu(II) with 2 × ethylenediamine, at a net charge of +2", "ligand": {"name": "ethylenediamine", "as_a_neutral_molecule": "C₂H₈N₂", "SMILES_without_its_movable_protons,_and_with_its_donors_numbered": "[NH2:1]CC[NH2:2]"}, "about": "An equilibrium in water at 25 °C and infinite dilution, of the sort that decides what wet etches, cleans and polishes dissolve and keep in solution. A complex here has one central atom, and is given in its lowest form found, with whatever number of bound waters that has. Ions and ligands are crossed to fill series, so many of these species would really precipitate, polymerise or react further, or form too slowly to be seen, and none of that is considered.", "series": ["Binding of C₂H₈N₂, to give M(II) with 2 × ethylenediamine, at a net charge of +2", "Binding of L, with a charge of 0, to give Cu(II) with 2 × L, at a net charge of +2", "Binding of C₂H₈N₂, to give Cu(II) with n × ethylenediamine, at a net charge of +2"], "method": {"solvent": "There are two models of the water, both inside a continuum. The fuller one gives each solute 12 explicit outer waters, beyond any that are bound to its centre. The other has no outer waters. The continuum has no hydrogen bonds, and hydrates small or highly charged ions too weakly, so without outer waters a reaction that neutralises charge is often too favourable by many powers of ten.", "structures": "The learned potential OrbMol-v2, with a cheap continuum and corrections from DFT, searched the number of bound waters, the donors, the protons' places, the shape and the conformation. The lowest forms were then relaxed in B3LYP-D4 by PySCF, in C-PCM water with SMD's radii, with def2-SVP on H to F, def2-TZVP on heavier atoms (less the main groups' f functions), and diffuse functions on N, chalcogens and halogens. They were ranked by their free energy in ωB97M-V, the main method, less 8 kJ/mol for each bound water, which is our estimate of its gain from outer waters. The lowest was given outer waters, as were any close second and any likely form with one or two more bound waters, which may last only among outer ones. The lowest of those was then taken, by that method and the potential's vibrations, or by DFT's own where those were in doubt. It's used in every method. The model with no outer waters uses the form from which that cluster was begun, which needn't be its own lowest. Except under its clusters, a species is described below as it is with no outer waters.", "outer_waters": "The learned potential searched about 250 arrangements of the outer waters on that form, and B3LYP-D4 relaxed the whole of the likeliest cluster in which the solute keeps its protons and ligands. Its vibrations are from one-sided differences of DFT's forces, less the potential's estimate of their anharmonic error. A solute X has the chemical potential of X(H₂O)₁₂, less that of (H₂O)₁₂ at a twelfth of the liquid's concentration. One minimum so stands for the liquid's many arrangements. Bound waters may come off as it relaxes, which leaves more than 12 outer ones, and those further ones are subtracted at water's own chemical potential. The solute's conformation isn't searched again among the waters, so it may keep an inner hydrogen bond that they would really open. A free ligand, or an ion with only water's ligands, usually has the mean of two or three independent searches. Any CCSD(T) value with outer waters is ωB97M-V's, plus what CCSD(T) changes in the reaction without them, in which each proton is for this counted as H₃O⁺ less H₂O. There is none if a species has another form among the waters.", "free_energies": "All methods share the terms for nuclear motion: a rigid rotor with B3LYP-D4's unscaled harmonic vibrations, from differences of its forces, with Grimme's free-rotor entropy for modes under about 100 cm⁻¹. Small imaginary wavenumbers, which waters' nearly free turns often give, count as real. The terms include the spin's multiplicity and the symmetry number, which for a complex and its clusters is that of its donors on the nearest ideal polyhedron, halved if it's chiral and its ligand isn't. A linear complex has the whole molecule's, if that is larger. Other forms, conformers and orbital degeneracy aren't counted. Solutes are at 1 mol/L, and water is the pure liquid.", "energies": "Final energies are single points by PySCF, in the def2-TZVPD basis with density fitting, in SMD's continuum of water at 25 °C, with SMD18's radii for Br and I and at least 2 Å for each metal. Elements past Kr have def2's scalar-relativistic core potentials, and there is no other relativity, no spin–orbit coupling and no counterpoise correction. The second continuum is C-PCM, with 1.2 times the van der Waals radii (1.32 Å for H, and at least 2.4 Å for metals) and no surface tensions. The values in a vacuum are on the same structures. There most ions with two or more negative charges don't bind their last electrons, which only the basis holds in. Open shells are unrestricted. Several fillings of the centre's open shell were tried where its levels lie close.", "water": "With outer waters, a water molecule's chemical potential is the step from (H₂O)₁₂ to (H₂O)₁₃, by the means of about 16 searches of each. Without them, it's that of one molecule in the continuum, at 55.34 mol/L.", "properties": "Charges, spins and Wiberg's bond orders are of ωB97M-V's orbitals in SMD, in intrinsic atomic orbitals that are built on the free atoms' Hartree–Fock orbitals. The frontier levels are that calculation's too, where the lowest empty one is often a diffuse state, and the dipole is about the centre of mass.", "tests": "Of 464 species that were searched again with twice the starts, 13 came out over 14 kJ/mol lower with outer waters, which is 2.5 powers of ten in a constant, and 13 as much higher. The largest fall was 25 kJ/mol. Of 925 searches of outer waters on ions that had several, 1 ended over 25 kJ/mol above their middle one, or the lower of two. Such a stray is left out, but wouldn't be noticed in a complex with a ligand, which nearly always has only one. In 189 reactions with no outer waters, ωB97M-V/def2-QZVPPD was 2.9 kJ/mol from the main method on average (4.2% of their free energies' mean size). In 189 reactions with no outer waters, ωB97M-V by Psi4 was 0.9 kJ/mol from the main method on average (1.3% of their free energies' mean size).", "runs": "The runs below include those on rival forms, whose warnings needn't apply to the forms that are used."}, "doubts": ["Some of these results are doubtful; see the notes after them."], "results": [{"model": "with 12 outer waters", "equation": "[Cu(C₂H₈N₂)(H₂O)₃]²⁺ + C₂H₈N₂ ⇌ [Cu(C₂H₈N₂)₂(H₂O)]²⁺ + 2 H₂O", "known_error": "Against 553 binding constants that were measured, or follow from measured constants, ωB97M-V's values with 12 outer waters were 2.5 powers of ten off on average (50% of their mean size), with a mean error of +1.8. The other methods' average misses were: PBE0-D3(BJ) 3.3, r²SCAN-D4 2.9, CCSD(T) 2.5 (on 131). Between like-charged cases that differ only in the ion or the ligand, the 2741 changes were off by 67% of their measured mean size, and 92% of the 1754 of a power of ten or more had the right sign. Within one oxidation state, the 2708 changes were off by 67% of their measured mean size, and 92% of the 1736 of a power of ten or more had the right sign. The check of ωB97M-V, whose marks were 2 powers of ten, 50% and 85%, was missed. For the 172 with a ligand that we class, like this one, as binding by two donors, the mean error was +2.3, with a standard deviation of 1.8. For the 78 with this case's charges, the mean error was +2.4, with a standard deviation of 1.8. For the 59 with this ion, the mean error was +2.8, with a standard deviation of 2.0. For the 21 with this ligand, the mean error was +2.8, with a standard deviation of 1.6.", "scatter": "Independent searches of one solute's outer waters scatter by about 6 kJ/mol, which here is a standard deviation of about 1.5 in the value.", "log₁₀ K of binding": {"ωB97M-V": 12.0, "PBE0-D3(BJ)": 11.9, "r²SCAN-D4": 10.6}, "agreement": "The 3 methods agree in sign, and span 1.4, or 12% of ωB97M-V's value. They share the structures and the model of the water, whose errors aren't in that spread."}, {"model": "with no outer waters", "equation": "[Cu(C₂H₈N₂)(H₂O)₃]²⁺ + C₂H₈N₂ ⇌ [Cu(C₂H₈N₂)₂(H₂O)₂]²⁺ + H₂O", "known_error": "Against 553 binding constants that were measured, or follow from measured constants, ωB97M-V's values with no outer waters were 9.3 powers of ten off on average (185% of their mean size), with a mean error of +9.3. The other methods' average misses were: PBE0-D3(BJ) 10.0, r²SCAN-D4 10.1, LC-ωPBE-D3(BJ) 10.4, CCSD(T) 9.1 (on 188). Between like-charged cases that differ only in the ion or the ligand, the 2741 changes were off by 121% of their measured mean size, and 93% of the 1754 of a power of ten or more had the right sign. Within one oxidation state, the 2708 changes were off by 120% of their measured mean size, and 93% of the 1736 of a power of ten or more had the right sign. The check of ωB97M-V, whose marks were 2 powers of ten, 50% and 85%, was missed. For the 172 with a ligand that we class, like this one, as binding by two donors, the mean error was +9.8, with a standard deviation of 4.6. For the 78 with this case's charges, the mean error was +4.3, with a standard deviation of 3.5. For the 59 with this ion, the mean error was +9.6, with a standard deviation of 5.4. For the 21 with this ligand, the mean error was +5.5, with a standard deviation of 1.2.", "log₁₀ K of binding": {"ωB97M-V": 15.0, "PBE0-D3(BJ)": 16.0, "r²SCAN-D4": 15.5, "LC-ωPBE-D3(BJ)": 17.3}, "agreement": "The 4 methods agree in sign, and span 2.3, or 15% of ωB97M-V's value. They share the structures and the model of the water, whose errors aren't in that spread.", "in_another_continuum": {"ωB97M-V in C-PCM": 17.9}}], "free_energy's_parts_kJ_per_mol": {"ωB97M-V energy in a vacuum": -189.9, "ωB97M-V SMD solvation": 80.8, "B3LYP-D4 nuclear motion, with spin and symmetry": 23.7, "total with no outer waters": -85.5, "ωB97M-V change to the model with outer waters": 16.7, "total with 12 outer waters": -68.7}, "species": [{"species": "[Cu(C₂H₈N₂)(H₂O)₃]²⁺", "spin": "doublet", "spins_tried": ["doublet"], "ωB97M-V_⟨S²⟩": 0.752, "coordination_number": 5, "shape": "square pyramidal", "opposite_each_other": ["H₂O and amine N of C₂H₈N₂", "H₂O and amine N of C₂H₈N₂"], "bonds_to_the_centre": [{"donor": "amine N of C₂H₈N₂", "B3LYP-D4_lengths_Å": [2.013, 2.023], "ωB97M-V_bond_orders": [0.28, 0.28]}, {"donor": "H₂O", "B3LYP-D4_lengths_Å": [2.039, 2.055, 2.278], "ωB97M-V_bond_orders": [0.16, 0.16, 0.07]}], "ωB97M-V_charges_e": {"Cu": 1.38, "C₂H₈N₂": 0.38, "H₂O, on average": 0.08}, "ωB97M-V_spin_on_the_centre": 0.7, "most_positive_proton": {"on": "O", "ωB97M-V_charge_e": 0.441, "B3LYP-D4_bond_length_Å": 0.972}, "ωB97M-V_levels_eV": {"highest filled": -10.313, "lowest empty": -0.76}, "ωB97M-V_dipole_D": 2.38, "ωB97M-V_SMD_solvation_energy_kJ_per_mol": -863.6, "B3LYP-D4_zero_point_energy_kJ_per_mol": 495.6, "symmetry_number": 1, "searched": {"relaxations by the learned potential": 528, "constitutions ranked by DFT": 34, "forms that DFT began to relax": 10}, "other_forms": [{"form": "[Cu(C₂H₈N₂)(H₂O)₄]²⁺", "spin": "doublet", "shape": "octahedral", "donors": {"amine N of C₂H₈N₂": 2, "H₂O": 4}, "free_energy_above_it_with_no_outer_waters_kJ_per_mol": {"ωB97M-V": 2.8, "PBE0-D3(BJ)": 5.2, "r²SCAN-D4": 3.8, "LC-ωPBE-D3(BJ)": 7.5}}, {"form": "[Cu(C₂H₈N₂)(H₂O)₂]²⁺", "spin": "doublet", "shape": "square planar", "donors": {"amine N of C₂H₈N₂": 2, "H₂O": 2}, "free_energy_above_it_with_no_outer_waters_kJ_per_mol": {"ωB97M-V": 14.1, "PBE0-D3(BJ)": 12.0, "r²SCAN-D4": 15.4, "LC-ωPBE-D3(BJ)": 10.3}}], "forms_compared_with_outer_waters": {"about": "Each is from its own search, and as DFT left it. Their free energies are by ωB97M-V and the learned potential's vibrations, and are unsure by about 10 kJ/mol. ", "forms": [{"form": "[Cu(C₂H₈N₂)(H₂O)₃]²⁺", "spin": "doublet", "shape": "square pyramidal", "donors": {"amine N of C₂H₈N₂": 2, "H₂O": 3}, "free_energy_kJ_per_mol": 0}, {"form": "[Cu(C₂H₈N₂)(H₂O)₄]²⁺", "spin": "doublet", "shape": "octahedral", "donors": {"amine N of C₂H₈N₂": 2, "H₂O": 4}, "free_energy_kJ_per_mol": 6}]}, "its_clusters_with_outer_waters": [{"hydrogen_bonds_given_to_the_outer_waters": 8, "hydrogen_bonds_taken_from_them": 2, "ωB97M-V_charge_on_them_e": 0.42, "B3LYP-D4_bonds_to_the_centre_Å": {"amine N of C₂H₈N₂": [2.023, 2.04], "H₂O": [2.018, 2.041, 2.3]}, "ωB97M-V_chemical_potential_less_that_with_no_outer_waters_kJ_per_mol": -15.9}]}, {"species": "C₂H₈N₂", "spin": "singlet", "most_positive_proton": {"on": "N", "ωB97M-V_charge_e": 0.289, "B3LYP-D4_bond_length_Å": 1.022}, "ωB97M-V_most_negative_donor's_charge_e": -0.72, "ωB97M-V_levels_eV": {"highest filled": -8.885, "lowest empty": 1.43}, "ωB97M-V_dipole_D": 0.48, "ωB97M-V_SMD_solvation_energy_kJ_per_mol": -39.3, "B3LYP-D4_zero_point_energy_kJ_per_mol": 288.7, "symmetry_number": 2, "searched": {"relaxations by the learned potential": 132, "constitutions ranked by DFT": 1, "forms that DFT began to relax": 5}, "its_clusters_with_outer_waters": [{"hydrogen_bonds_given_to_the_outer_waters": 0, "hydrogen_bonds_taken_from_them": 2, "ωB97M-V_charge_on_them_e": -0.24, "ωB97M-V_chemical_potential_less_that_with_no_outer_waters_kJ_per_mol": 13.5}, {"hydrogen_bonds_given_to_the_outer_waters": 1, "hydrogen_bonds_taken_from_them": 2, "ωB97M-V_charge_on_them_e": -0.2, "ωB97M-V_chemical_potential_less_that_with_no_outer_waters_kJ_per_mol": 15.6}, {"hydrogen_bonds_given_to_the_outer_waters": 1, "hydrogen_bonds_taken_from_them": 2, "ωB97M-V_charge_on_them_e": -0.24, "ωB97M-V_chemical_potential_less_that_with_no_outer_waters_kJ_per_mol": 13.2}]}, {"species": "[Cu(C₂H₈N₂)₂(H₂O)₂]²⁺", "spin": "doublet", "spins_tried": ["doublet"], "ωB97M-V_⟨S²⟩": 0.752, "coordination_number": 6, "shape": "octahedral", "opposite_each_other": ["H₂O and H₂O", "amine N of C₂H₈N₂ and amine N of C₂H₈N₂", "amine N of C₂H₈N₂ and amine N of C₂H₈N₂"], "bonds_to_the_centre": [{"donor": "amine N of C₂H₈N₂", "B3LYP-D4_lengths_Å": [2.05, 2.05, 2.051, 2.051], "ωB97M-V_bond_orders": [0.23, 0.23, 0.23, 0.23]}, {"donor": "H₂O", "B3LYP-D4_lengths_Å": [2.532, 2.538], "ωB97M-V_bond_orders": [0.04, 0.04]}], "ωB97M-V_charges_e": {"Cu": 1.3, "C₂H₈N₂, on average": 0.32, "H₂O, on average": 0.03}, "ωB97M-V_spin_on_the_centre": 0.67, "most_positive_proton": {"on": "O", "ωB97M-V_charge_e": 0.416, "B3LYP-D4_bond_length_Å": 0.97}, "ωB97M-V_levels_eV": {"highest filled": -9.213, "lowest empty": 0.051}, "ωB97M-V_dipole_D": 3.38, "ωB97M-V_SMD_solvation_energy_kJ_per_mol": -791.3, "B3LYP-D4_zero_point_energy_kJ_per_mol": 726.5, "symmetry_number": 4, "searched": {"relaxations by the learned potential": 528, "constitutions ranked by DFT": 33, "forms that DFT began to relax": 11}, "other_forms": [{"form": "[Cu(C₂H₈N₂)₂(H₂O)]²⁺", "spin": "doublet", "shape": "square pyramidal", "donors": {"amine N of C₂H₈N₂": 4, "H₂O": 1}, "free_energy_above_it_with_no_outer_waters_kJ_per_mol": {"ωB97M-V": -3.2, "PBE0-D3(BJ)": -5.4, "r²SCAN-D4": -4.6, "LC-ωPBE-D3(BJ)": -6.8}}, {"form": "[Cu(C₂H₈N₂)₂]²⁺", "spin": "doublet", "shape": "square planar", "donors": {"amine N of C₂H₈N₂": 4}, "free_energy_above_it_with_no_outer_waters_kJ_per_mol": {"ωB97M-V": 4.8, "PBE0-D3(BJ)": -0.4, "r²SCAN-D4": 3.3, "LC-ωPBE-D3(BJ)": -2.5}}], "B3LYP-D4_harmonic_wavenumbers_cm⁻¹": "56i 54 59 70 82 89 90 97 116 123 136 138 180 219 230 241 267 275 282 293 300 324 388 447 453 500 507 580 588 646 658 872 887 892 894 970 972 1007 1011 1032 1046 1069 1072 1086 1089 1124 1131 1268 1269 1295 1298 1327 1328 1380 1382 1418 1420 1458 1459 1466 1467 1576 1576 1582 1582 1584 1585 3060 3060 3064 3064 3112 3112 3125 3125 3479 3481 3481 3483 3554 3554 3556 3556 3767 3768 3846 3847", "B3LYP-D4_atoms_Å": "Cu 0.000 0.000 0.000; N 1.329 0.983 -1.214; C 2.616 1.100 -0.493; C 2.862 -0.197 0.262; N 1.669 -0.491 1.086; H 1.444 0.429 -2.067; H 0.985 1.900 -1.505; H 3.449 1.316 -1.179; H 2.531 1.938 0.215; H 2.994 -1.027 -0.448; H 3.774 -0.124 0.875; H 1.662 -1.468 1.389; H 1.671 0.077 1.938; N -1.335 -0.931 1.248; C -2.700 -0.499 0.873; C -2.777 -0.414 -0.643; N -1.661 0.433 -1.120; H -1.145 -0.738 2.234; H -1.232 -1.942 1.125; H -3.467 -1.185 1.264; H -2.872 0.493 1.316; H -3.754 -0.020 -0.962; H -2.653 -1.415 -1.084; H -1.880 1.424 -0.987; H -1.501 0.301 -2.121; O -0.309 2.160 1.284; O 0.300 -2.102 -1.390; H 0.562 2.559 1.433; H -0.649 1.991 2.177; H -0.564 -2.523 -1.519; H 0.822 -2.768 -0.916", "its_clusters_with_outer_waters": [{"its_form_in_this_cluster": {"form": "[Cu(C₂H₈N₂)₂(H₂O)]²⁺", "spin": "doublet", "shape": "square pyramidal", "donors": {"amine N of C₂H₈N₂": 4, "H₂O": 1}}, "hydrogen_bonds_given_to_the_outer_waters": 9, "hydrogen_bonds_taken_from_them": 1, "ωB97M-V_charge_on_them_e": 0.28, "B3LYP-D4_bonds_to_the_centre_Å": {"amine N of C₂H₈N₂": [2.036, 2.036, 2.052, 2.054], "H₂O": [2.382]}, "ωB97M-V_chemical_potential_less_that_with_no_outer_waters_kJ_per_mol": 5.9}], "the_first_cluster's_B3LYP-D4_atoms_Å": "Cu 0.000 0.000 0.000; N 1.303 1.181 -1.061; C 2.643 1.109 -0.439; C 2.831 -0.268 0.183; N 1.663 -0.541 1.043; H 1.334 0.819 -2.018; H 0.980 2.153 -1.101; H 3.441 1.318 -1.169; H 2.693 1.878 0.346; H 2.873 -1.039 -0.600; H 3.773 -0.310 0.752; H 1.640 -1.521 1.337; H 1.730 0.024 1.898; N -1.330 -0.816 1.333; C -2.685 -0.306 1.032; C -2.825 -0.149 -0.475; N -1.673 0.629 -0.975; H -1.067 -0.600 2.298; H -1.291 -1.833 1.228; H -3.467 -0.971 1.429; H -2.789 0.672 1.522; H -3.781 0.338 -0.724; H -2.811 -1.134 -0.960; H -1.811 1.626 -0.761; H -1.580 0.536 -1.992; O -1.306 2.699 2.730; O 0.243 -1.927 -1.379; H -0.412 3.097 2.626; H -1.131 1.802 3.078; H -0.571 -2.269 -1.816; H 0.662 -2.694 -0.915; O -1.310 -0.097 -3.935; H -0.332 -0.240 -3.947; H -1.545 0.216 -4.821; O 1.995 -3.399 2.506; H 2.833 -2.985 2.760; H 1.313 -3.028 3.122; O 1.226 3.734 2.135; H 1.498 4.590 2.496; H 1.045 3.885 1.171; O -2.075 3.335 0.168; H -2.793 4.007 0.183; H -1.918 3.064 1.104; O 1.408 -4.016 -0.088; H 2.239 -4.280 -0.510; H 1.652 -3.784 0.842; O 0.460 3.985 -0.464; H -0.513 3.847 -0.309; H 0.541 4.851 -0.889; O 0.034 -2.471 4.138; H 0.184 -2.713 5.064; H -0.076 -1.489 4.140; O 2.019 1.395 3.318; H 1.828 2.268 2.898; H 2.729 1.551 3.957; O -1.997 -2.559 -2.898; H -1.822 -3.252 -3.553; H -1.857 -1.710 -3.381; O -0.338 0.274 4.020; H -0.591 0.532 4.919; H 0.554 0.681 3.866; O -4.076 5.262 0.073; H -4.197 5.747 0.905; H -4.946 4.873 -0.109; O 1.333 -0.685 -3.512; H 1.064 -1.261 -2.750; H 1.809 -1.261 -4.128"}], "notes_on_the_results": {"doubts": ["C₂H₈N₂: In a cluster with outer waters: It has an imaginary wavenumber of 102i cm⁻¹, which was counted as real, so it may not be a minimum."]}, "run_times": ["a search by a learned potential (OrbMol-v2, with a cheap continuum), with single points by B3LYP-D4 in C-PCM water in PySCF, 3 runs (3 to 28 atoms): 18 to 409 s each on 8 vCPUs (AMD EPYC).", "relaxation of the likeliest forms by B3LYP-D4 in C-PCM water, in PySCF, 3 runs (28 to 34 atoms): 445 to 1,087 s each on 16 vCPUs (AMD EPYC).", "a search by a learned potential (OrbMol-v2, with a cheap continuum), with single points and forces by B3LYP-D4 in C-PCM water in PySCF, 2 runs (28 atoms): 557 to 570 s each on 8 vCPUs (AMD EPYC).", "relaxation of the likeliest forms by B3LYP-D4 in C-PCM water, in PySCF (25 atoms): 121 s on 8 vCPUs (AMD EPYC).", "relaxation of the likeliest forms by B3LYP-D4 in C-PCM water, in PySCF, 2 runs (3 to 12 atoms): 17 to 76 s each on 4 vCPUs (AMD EPYC).", "vibrations by B3LYP-D4 in C-PCM water, in PySCF, 2 runs (3 to 12 atoms): 5 to 132 s each on 4 vCPUs (AMD EPYC).", "def2-TZVPD single points in PySCF, in four functionals in SMD water, and in ωB97M-V also in C-PCM and a vacuum, 15 runs (3 to 31 atoms): 11 to 1,739 s each on 4 vCPUs (AMD EPYC, Intel Xeon).", "vibrations by B3LYP-D4 in C-PCM water, in PySCF, 6 runs (19 to 31 atoms): 357 to 1,406 s each on 16 vCPUs (AMD EPYC, Intel Xeon).", "a search of outer waters by a learned potential (OrbMol-v2, with a cheap continuum), 7 runs (48 to 67 atoms): 456 to 1,721 s each on 32 vCPUs (AMD EPYC, Intel Xeon).", "relaxation with outer waters by B3LYP-D4 in C-PCM water, in PySCF, 3 runs (61 to 67 atoms): 1,069 to 1,657 s each on 32 vCPUs (AMD EPYC).", "def2-TZVPD single points in PySCF, in three functionals in SMD water, 4 runs (58 to 67 atoms): 1,078 to 1,508 s each on 32 vCPUs (AMD EPYC, Intel Xeon).", "relaxation with outer waters by B3LYP-D4 in C-PCM water, in PySCF, 4 runs (48 to 58 atoms): 734 to 1,930 s each on 16 vCPUs (AMD EPYC).", "vibrations with outer waters by B3LYP-D4 in C-PCM water, in PySCF, 12 runs (48 to 67 atoms): 1,394 to 4,437 s each on 32 vCPUs (AMD EPYC, Intel Xeon).", "def2-TZVPD single points in PySCF, in three functionals in SMD water, 3 runs (48 atoms): 549 to 678 s each on 16 vCPUs (AMD EPYC).", "a search by a learned potential (OrbMol-v2, with a cheap continuum), with single points and forces by B3LYP-D4 in C-PCM water in PySCF, 2 runs (37 atoms): 756 to 789 s each on 16 vCPUs (AMD EPYC)."]}